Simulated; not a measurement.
{"fragment": "SiI3N(CH3)2", "formula": "SiC2H6NI3", "face": "tetragonal WSi₂(112)", "about": "Part of a network of reactions for the thermal atomic layer deposition of WSi2 on itself. The slab was cut from the crystal at rev-vdW-DF2's lattice (a = 3.226, c = 7.858 Å), and is 8.4 Å thick, with its lowest 57% of atoms held and Si outermost. In rev-vdW-DF2 it had the lowest surface energy of 19 endings of 9 low-index faces that aren't polar, each in its smallest cell, at chemical potentials midway between those of the film's equilibria with its two neighbouring solids. In rev-vdW-DF2's tests of this slab with Cl, CO and an adatom, a finer k-mesh than the energies' moved an energy of adsorption by up to 0.005 eV (0.3%), a wider cell (where the site was the same) by 0.04 eV (2.4%), and more held layers by 0.09 eV (5.5%), where the percentages are of those energies' mean size. Its outer atoms shift off their symmetric places, in patterns that lie within 0.02 eV a cell of one another. The film is taken to be this form of the crystal, though it may grow in another, or be amorphous.", "method": "Plane-wave PAW DFT. rev-vdW-DF2 made the structures and vibrations, from starts that learned potentials proposed, and r²SCAN+rVV10, optB88-vdW and RPBE are single points on those structures. optB88-vdW is close kin to rev-vdW-DF2, so their agreement shows little, and RPBE has no dispersion, so it binds large fragments too weakly. A star marks what is adsorbed. Each fragment is alone in its cell on a clean face, where a film that grows is crowded and rough. Energies are electronic, with no zero-point energy unless they say so. The slab is W24Si60, with its lowest 48 atoms held, in a cell of 1.24 nm² by 27.5 Å, with a dipole correction. Its k-mesh is 2×2 shifted for structures and 3×3 for energies, which are extrapolated from a Gaussian smearing of 0.2 eV. Each energy had a search for lower electronic states. rev-vdW-DF2's also tested for a magnet, and the other methods have spin only where it found one. Free molecules and solids were relaxed in rev-vdW-DF2 too, in cells and meshes of their own, and each method has one cutoff for them and the slab. Atoms count as bonded within 1.22 times the sum of their covalent radii plus 0.1 Å, and hollows of different stacking aren't told apart. Wavenumbers are with the slab held still, so by the reduced mass the stretch of a bond to one of its atoms is too low, by up to about half where that atom is much the lighter.", "search": "The learned potential PET-MAD relaxed 112 starts, which were made by bringing the free molecule down onto the face, so a form that lies behind a barrier isn't among them. It then tried 96 changes to the lowest. Another learned potential relaxed 144 more starts. DFT relaxed 4 of the proposed structures.", "known_errors": ["Against 9 binding energies of H, O and small molecules on Ru, Rh and Ir, derived from measurements, the mean absolute error was 0.33 eV (29% of the mean size) in rev-vdW-DF2, 0.49 (43%) in r²SCAN+rVV10, 0.33 (29%) in optB88-vdW and 0.29 (25%) in RPBE. In rev-vdW-DF2, all of them were too strong. RPBE's error is mostly that of NH₃ and two alkanes, which it binds too weakly or not at all. In rev-vdW-DF2, 7 differences between them of over 0.2 eV (0.61 on average) were 25% off, and 100% had the right sign. So rev-vdW-DF2 missed our pass mark (0.2 eV and 25%, with differences under 50% off and 85% right in sign). Trends between faces are barely tested. No measured case had a halogen, a precursor or a large ligand, or was on Mo or a compound.", "A random 75 early fragments were searched again, about three times as hard and from another seed. In rev-vdW-DF2 that found a state over 0.1 eV lower (3% of a mean formation energy) in 6 of them, by at most 0.8 eV. The larger ones among them had had about 50 to 65 starts on PET-MAD, where later ones have 112."], "adsorption_energy_eV": {"reaction": "SiI3N(CH3)2(g) → SiI3N(CH3)2*", "rev-vdW-DF2": -1.21, "r²SCAN+rVV10": -1.25, "optB88-vdW": -1.3, "RPBE": 0.44, "range": "1.74 eV, 166% of their mean size (0.09 eV without RPBE)", "signs": "differ, but only by RPBE's"}, "formation_energy_eV": {"reaction": "2 CH4(g) + NH3(g) + SiH4(g) + 3 HI(g) → SiI3N(CH3)2* + 6 H2(g)", "rev-vdW-DF2": -1.87, "r²SCAN+rVV10": -1.78, "optB88-vdW": -2.06, "RPBE": 0.66, "range": "2.72 eV, 171% of their mean size (0.28 eV without RPBE)", "signs": "differ, but only by RPBE's"}, "desorption": {"about": "Whole, by detailed balance with an ideal gas, assuming that every collision sticks with no barrier, on 15 sites a nm². It may react sooner. The adsorbate's atoms vibrate harmonically on a rigid slab, with imaginary modes and those under 50 cm⁻¹ raised to that, which understates the entropy of what is loosely bound.", "°C": [200, 300, 400], "rev-vdW-DF2_zero_point_change_on_adsorbing_eV": 0.03, "free_energy_of_adsorption_at_10_Pa_eV": {"rev-vdW-DF2": [0.33, 0.64, 0.94], "r²SCAN+rVV10": [0.29, 0.6, 0.9], "optB88-vdW": [0.24, 0.55, 0.86]}, "log10_rate_constant_per_s": {"rev-vdW-DF2": [7.1, 9.1, 10.6], "r²SCAN+rVV10": [6.6, 8.8, 10.3], "optB88-vdW": [6.2, 8.4, 9.9], "range": [0.9, 0.7, 0.7]}, "unbound_at_this_structure_or_too_weakly_bound_for_a_rate_in": ["RPBE"]}, "in_rev-vdW-DF2": {"bonded": "N to 1 Si", "bonds_to_the_slab_Å": {"N5–Si(s)": [2.15]}, "own_bonds_Å": {"C1–N5": 1.5, "N5–C6": 1.5, "N5–Si10": 1.84, "Si10–I11": 2.48, "Si10–I12": 2.46, "Si10–I13": 2.46}, "bader_charge_e": -0.07, "bader_charges_e": {"C1": 0.24, "N5": -1.45, "C6": 0.24, "Si10": 1.89, "I11": -0.42, "I12": -0.39, "I13": -0.4}, "work_function_eV": {"clean": 4.63, "with_it": 3.98}, "largest_move_of_a_slab_atom_Å": 0.08, "wavenumbers_cm-1": "18 22 27 44 49 53 74 78 110 110 186 193 202 247 267 272 343 385 430 443 562 843 969 1068 1078 1134 1193 1375 1400 1416 1423 1435 1440 2929 2931 2999 3001 3030 3034", "poses_and_their_eV_above_it_on_the_structures_mesh": [["N to 1 Si", 0.0], ["N to 1 Si", 0.08], ["no bond to the slab", 0.16], ["I to 1 Si", 0.35]], "structure_Å": "C1 0.00 0.00 2.49; H2 0.68 0.61 1.87; H3 0.19 0.19 3.55; H4 -1.04 0.25 2.23; N5 0.27 -1.44 2.17; C6 1.71 -1.73 2.50; H7 1.91 -1.51 3.55; H8 2.34 -1.09 1.86; H9 1.95 -2.78 2.28; Si10 -0.84 -2.53 3.15; I11 -0.37 -2.08 5.55; I12 -3.19 -1.95 2.73; I13 -0.30 -4.89 2.71; Si(s) 0.22 -1.54 0.02"}, "run_times": ["a search for a fragment's poses with the learned potential PET-MAD (97 atoms): 903 s on 16 vCPUs (Intel Xeon).", "relaxations with a learned potential, and not DFT (97 atoms): 11 s on one shared H100.", "rev-vdW-DF2 relaxation of a slab, 5 runs (84 to 97 atoms): 26 to 333 s each on 16 vCPUs (AMD EPYC, Intel Xeon).", "rev-vdW-DF2 single point on a slab, with a search for lower electronic states, 3 runs (84 to 97 atoms): 15 to 638 s each on 16 vCPUs (AMD EPYC, Intel Xeon).", "r²SCAN+rVV10 single point on a slab, with a search for lower electronic states, 2 runs (84 to 97 atoms): 90 to 184 s each on 16 vCPUs (AMD EPYC).", "optB88-vdW single point on a slab, with a search for lower electronic states, 2 runs (84 to 97 atoms): 30 to 79 s each on 16 vCPUs (AMD EPYC, Intel Xeon).", "RPBE single point on a slab, with a search for lower electronic states, 2 runs (84 to 97 atoms): 38 to 39 s each on 16 vCPUs (AMD EPYC, Intel Xeon).", "rev-vdW-DF2 force constants of an adsorbate by finite differences in the DFT code, 3 runs (97 atoms): 356 to 665 s each on 16 vCPUs (AMD EPYC, Intel Xeon)."]}